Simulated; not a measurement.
{"series": "Ions by the loss of CO from Ru(CO)ₙ(NH3), in the gas", "what_changes": "the number of CO ligands, n", "about": "These values are gathered from the members' own records, and the series may have further members that aren't given here. A pair of members is compared in the methods that have both. The methods disagree on it if two put it in opposite orders, each by more than any stated margin, and it's otherwise too close to tell if one is within that margin. Signs are counted likewise. A percentage is null where the mean size is within the margin. Agreement between methods doesn't show that they're right.", "quantities": [{"quantity": "the threshold at 0 K of dissociative ionisation, in eV", "methods_and_checks": ["A threshold is the least energy that an electron has to bring for the parts at rest, with no barrier or resonance calculated, and a negative one means that the step gives out energy. Single points in PySCF, in a triple-zeta basis with diffuse functions (quadruple zeta for CCSD(T)), on ωB97X-D3(BJ) structures, with a shared spin–orbit shift and, unless the value is vertical, zero-point energy. A member may never have been made. Each ion has the lowest form that any start reached. Other isomers weren't searched for, and may lie lower. The check that follows covers only the members that are marked as within it. On 16 measured thresholds of dissociative ionisation (of halomethanes, three hydrides and three carbonyls), ωB97M-V is off by a mean of 0.25 eV (2.1%), which passes the limit of 3% that was set beforehand, as do its trends."], "agreement": {"margin": 0.05, "all methods": {"on_each_pair's_order": {"agree": 4, "disagree": 1, "too_close_to_tell": 1}}, "PBE0-D3(BJ) against ωB97M-V": {"on_each_pair's_order": {"agree": 5, "disagree": 0, "too_close_to_tell": 1}, "mean_difference": 0.47, "mean_absolute_difference_as_percent_of_the_mean_size": 5.9}, "r²SCAN-D4 against ωB97M-V": {"on_each_pair's_order": {"agree": 5, "disagree": 0, "too_close_to_tell": 1}, "mean_difference": 0.825, "mean_absolute_difference_as_percent_of_the_mean_size": 10.4}, "B2GP-PLYP-D3(BJ) against ωB97M-V": {"on_each_pair's_order": {"agree": 5, "disagree": 1}, "mean_difference": 0.77, "mean_absolute_difference_as_percent_of_the_mean_size": 9.7}, "CCSD(T) against ωB97M-V": {"on_each_pair's_order": {"agree": 3, "disagree": 0}, "mean_difference": 0.463, "mean_absolute_difference_as_percent_of_the_mean_size": 5.7}}}, {"quantity": "the threshold at 0 K of dissociative attachment, with the electron on what remains, in eV"}]}